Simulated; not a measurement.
{"formula": "HfCo", "space_group": "Pm-3m", "property": "relaxed structure and ground state", "method": {"name": "vdW-DF3-opt2", "program": "VASP 6.6.1", "in_general": "The crystal is relaxed with density functional theory in VASP, a plane-wave PAW code, using vdW-DF3-opt2, a nonlocal van der Waals functional, with spin. DFT starts from a learned potential's guess (PET-MAD or PET-OMat) where that lies near the starting structure, and from the starting structure too where the guess goes far. A few collinear magnetic orders are tried wherever a moment survives, and the relaxation keeps the starting symmetry unless such an order lowers it. All this is at 0 K, for perfectly ordered crystals, without zero-point energy, spin–orbit coupling or a Hubbard U. VASP gives the energies, forces and stresses, and our own optimiser moves the atoms and the cell, with the stress corrected for the finite cutoff."}, "values": {"volume_Å3_per_atom": 15.2, "density_g_per_cm3": 12.97, "formation_energy_eV_per_atom": -0.407, "band_gap_eV": 0.0, "magnetic_order": "none"}, "structure": {"cell": {"a": 3.121}, "sites": [["Hf", "1a", 0, 0, 0], ["Co", "1b", 0.5, 0.5, 0.5]], "relaxed_in": "vdW-DF3-opt2", "starting_structure": "a measured one from the Crystallography Open Database", "before_relaxation": {"space_group": "Pm-3m", "cell": {"a": 3.164}, "sites": [["Hf", "1a", 0, 0, 0], ["Co", "1b", 0.5, 0.5, 0.5]]}}, "measured": ["Measured at an unlisted temperature: a = 3.164 Å (Journal of the Less-Common Metals 64, 277, 1979; COD 1525530). The relaxed volume is 4.0% smaller."], "notes_on_the_results": {"notes": ["Relaxed HfCo: space group Pm-3m, 2 atoms in the primitive cell, 15.20 Å³ per atom, 12.97 g/cm³", "Neighbours: Hf has 8 Co at 2.70 Å and 6 Hf at 3.12 Å. Co has 8 Hf at 2.70 Å and 6 Co at 3.12 Å.", "Formation energy: −0.407 eV per atom, from hcp Hf (space group P6_3/mmc) and ferromagnetic hcp Co (space group P6_3/mmc).", "Magnetism: no moments.", "This is the lowest state found from five collinear starts. On the structure relaxed from parallel spins, rougher runs with fewer k-points give the states these energies in meV per Co, by the share of Co–Co pairs that are opposed: 1/3 at 3.12 Å (0.3 μB on Co), −3.1; all at 3.12 Å (0.3 μB on Co), −1.4; no moments, 0; parallel (0.8 μB on Co), +1.0. With each relaxed and with the full k-points, the lowest of them loses its moments.", "Band gap (vdW-DF3-opt2): none, so it is a metal. The density of states at the Fermi level, averaged over about 0.1 eV, is 1.07 per eV per atom."]}, "run_times": {"this_calculation": ["VASP, vdW-DF3-opt2 single point, 10 runs (light settings): from 14 s (2 atoms, 1,372 k-points) to 2.4 min (2 atoms, 1,372 k-points, spin-polarised) on 16 vCPUs, summing to 9.3 min.", "The learned potential PET-OMat, finite-difference Hessian to precondition DFT's relaxation, 7 runs: from 5 s to 13 s (both of those: 2 atoms) on 4 vCPUs (AMD EPYC), summing to 59 s.", "VASP, vdW-DF3-opt2 relaxation, 7 runs: from 70 s (2 atoms, 3,456 k-points, 3 steps) to 14 min (4 atoms, 1,728 k-points, spin-polarised, 3 steps) on 16 vCPUs (AMD EPYC), summing to 38 min.", "VASP, vdW-DF3-opt2 single point with band energies (2 atoms, 1,458 k-points, bands at 140 k-points): 23 s on 16 vCPUs (Intel Xeon).", "Together these used 13 vCPU-hours."]}}